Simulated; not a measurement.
{"material": "amorphous SiO₂/largely crystalline HfO₂ with an oxide layer of 75% Mo and 25% Sc", "family": "dipole layers between amorphous silica and largely crystalline hafnia", "design": {"dopant": "Sc", "codopant": "Mo", "share": 75}, "added_cations_1e14_per_cm2": {"Mo": 5.44, "Sc": 1.81}, "method": "Learned potentials made this structure. NEP89 quenched the two films, and PET-MAD relaxed them, and then, with every mass set to 25 u, melted the middle of the stack at 5000 K, held it at 3200 K for 4.5 ps, cooled it to 1400 K in 9 ps and then to 100 K, and relaxed it. r²SCAN at 500 eV (PAW, Γ point, dipole correction) then relaxed it for up to 12 steps, towards 0.12 eV/Å. Atoms tagged 0 stayed where the potentials put them, and those tagged 2 moved as one body. The undoped stacks' and crystalline oxides' values were calculated beforehand in the DFT code, with the same PAW files. A threshold shift is the vacuum step of a blank, which is the same stack with a layer of HfO₂, less this stack's.", "check_against_measurements": "This method missed its check: for six elements, differences between mean shifts were 0.32 V off, where 0.25 was allowed and predicting no change gives 0.44. That supports a large change's direction, and not its size. The other quantities are unchecked. No measured shift was compared for Mo. Measured with Sc alone, in other stacks: −0.05 V for a whole film of its oxide, with fixed charge taken out (Adachi et al., ECS Transactions 11(4), 157, 2007).", "limits": "There is no silicon channel, gate metal or fixed charge, and the layer was put at the interface by hand. The potentials have no explicit long-range electrostatics. PET-MAD's energies favour large dipoles more than r²SCAN's do, so it probably exaggerates differences between layers. The slab's free faces can set its gap. The melt's height is fixed by an assumed volume for each oxide, which the added thickness mostly repeats.", "note": "This is one small glass. Its step scatters from glass to glass by 0.6 to 1.2 V, depending on the layer, so only the mean of many is a prediction. A state's shares are as the DFT code divides it among the atoms, and another division would give other shares.", "zero_of_the_shifts": "The blank only adds HfO₂ to HfO₂, which should shift nothing, yet its vacuum step lies 0.26 ± 0.05 V from that of the stack with no layer, for an unknown cause. So the zero of these shifts is unsure by about that much, and those from the blank were mostly more negative than the measured ones. This layer's mean shift is negative from the blank and positive from the stack with no layer, so the calculation doesn't show which way it moves a threshold.", "threshold_shift_of_all_cells_V": {"mean": -0.142, "standard_error": 0.07, "cells": 127, "mean_from_the_stack_with_no_layer": 0.121}, "r2SCAN": {"vacuum_step_hafnia_less_silica_eV": -0.789, "slab_gap_eV": 2.464, "highest_filled_state_shares": {"O": 0.96, "Si": 0.0, "Hf": 0.04, "Mo": 0.0, "Sc": 0.0}, "lowest_empty_state_shares": {"O": 0.39, "Si": 0.0, "Hf": 0.03, "Mo": 0.57, "Sc": 0.01}, "threshold_shift_V": -0.6, "largest_force_left_eV_per_angstrom": 0.053, "dopants": {"Mo": {"effective_coordination_number": 4.24, "oxygen_bond_angstrom": 1.807, "share_of_its_oxygens_on_Si": 0.04, "share_of_its_oxygens_on_Hf": 0.56}, "Sc": {"effective_coordination_number": 5.17, "oxygen_bond_angstrom": 2.082, "share_of_its_oxygens_on_Si": 0.09, "share_of_its_oxygens_on_Hf": 0.36}}, "Si_O_Si_bridges": 47, "oxygens_on_one_Si": 2, "O_O_bonds": 0}, "structure_from_the_learned_potentials": {"cell_angstrom": [10.5, 10.5, 30.0], "elements": "O O O Si O O Si Si O O O O O O Si O O Si Si O O O Si O O Si Si Si Si O O O Si Si O O O O O O O O O Si O Si O O O O O O Si Si Si O Si O Si O Si O O Si O Si Si O O O O O O O Hf O O O Hf O O O Hf O O O O Hf Hf Hf O Hf Hf Hf O Hf Hf O Hf O Hf Hf O O O Hf Hf O O O O O Hf O O O Hf O O O Hf Hf O Hf O Hf Hf O O O O O O O O O Hf O O O O O O O O O O O O O O O O O O O O Mo O Mo Mo O Mo O Mo O Mo Sc O O O Sc O", "tags": "00101011101100111000011000001111010101111000110011001100011111110000110021212221121112122211212111211121221221111212221222212111111222112222121211111111111111111111111111111", "positions_angstrom": [[1.993, 1.491, 8.696], [4.124, 2.274, 7.299], [1.903, 9.43, 12.008], [9.264, 4.665, 5.775], [8.614, 8.758, 9.73], [5.684, 2.677, 5.268], [4.79, 10.028, 9.335], [3.763, 4.0, 11.005], [8.844, 2.556, 12.024], [8.797, 4.752, 7.329], [7.367, 8.335, 12.027], [0.979, 5.767, 9.555], [2.145, 7.383, 7.759], [10.11, 0.345, 8.452], [6.439, 5.321, 10.384], [9.941, 8.725, 12.145], [3.503, 3.602, 9.479], [0.971, 0.713, 7.689], [4.201, 2.12, 5.693], [4.209, 0.537, 5.331], [8.827, 8.846, 5.784], [4.072, 2.682, 11.88], [8.717, 10.244, 9.038], [0.707, 1.694, 6.406], [6.186, 9.282, 5.764], [2.077, 8.446, 6.526], [9.853, 7.606, 6.094], [4.667, 9.713, 6.152], [4.888, 1.341, 11.514], [3.932, 7.875, 12.48], [7.622, 4.838, 11.39], [6.576, 4.538, 8.965], [0.854, 7.152, 8.724], [8.917, 3.892, 11.127], [7.365, 2.613, 7.398], [4.998, 5.044, 11.048], [4.688, 10.034, 7.741], [3.632, 9.197, 10.106], [1.236, 6.856, 11.992], [0.782, 8.312, 9.866], [4.295, 0.053, 12.299], [10.065, 7.369, 7.721], [2.804, 2.816, 5.12], [7.881, 3.848, 8.316], [4.772, 1.056, 9.909], [7.97, 1.229, 11.742], [1.689, 9.894, 7.131], [1.978, 3.761, 7.397], [10.264, 4.657, 11.564], [6.667, 6.86, 9.999], [3.549, 8.567, 5.851], [7.71, 10.076, 7.788], [3.51, 9.224, 11.748], [1.093, 5.458, 11.155], [2.926, 2.761, 8.266], [8.186, 3.61, 5.102], [1.425, 3.113, 6.012], [6.149, 9.39, 9.908], [8.565, 9.036, 12.86], [8.256, 0.753, 10.218], [7.205, 8.303, 10.413], [3.214, 9.04, 14.971], [6.418, 1.607, 11.915], [0.825, 8.366, 11.479], [9.304, 6.249, 5.358], [7.235, 2.443, 5.776], [7.643, 9.903, 6.177], [7.726, 0.898, 5.486], [8.878, 3.477, 9.552], [2.415, 4.657, 11.588], [0.268, 4.088, 5.441], [0.856, 7.983, 5.543], [8.15, 4.879, 24.846], [0.124, 4.926, 17.268], [1.606, 3.126, 24.47], [6.57, 2.503, 18.996], [8.148, 1.38, 24.842], [0.134, 10.128, 23.084], [9.521, 8.377, 23.371], [4.093, 1.448, 21.265], [0.892, 8.724, 17.388], [0.132, 3.129, 23.083], [10.478, 8.219, 19.197], [4.573, 8.343, 17.496], [6.964, 4.847, 20.14], [2.857, 10.134, 22.887], [6.674, 7.085, 18.98], [1.606, 10.127, 24.472], [1.607, 6.626, 24.466], [6.857, 6.627, 24.474], [4.74, 1.056, 17.418], [0.084, 4.863, 19.559], [4.273, 8.379, 23.368], [5.252, 8.414, 19.624], [2.901, 8.379, 24.838], [2.574, 10.28, 20.775], [7.852, 6.677, 20.726], [6.562, 10.226, 19.233], [6.853, 3.126, 24.47], [9.322, 3.187, 19.413], [7.872, 3.172, 20.772], [4.484, 9.888, 16.313], [0.458, 1.378, 24.898], [1.432, 4.808, 21.044], [2.901, 4.876, 24.836], [9.52, 1.377, 23.371], [0.034, 1.476, 19.575], [5.709, 8.381, 24.898], [5.382, 3.126, 23.08], [3.918, 4.881, 21.233], [1.729, 5.429, 14.665], [9.247, 8.286, 21.1], [8.026, 10.054, 20.764], [2.859, 6.629, 22.882], [5.23, 4.996, 17.471], [5.385, 6.629, 23.084], [4.268, 1.376, 23.37], [0.46, 4.88, 24.896], [1.443, 3.135, 19.062], [8.108, 10.128, 22.887], [6.856, 10.127, 24.47], [9.518, 4.878, 23.371], [8.151, 8.377, 24.844], [2.736, 3.201, 20.801], [0.46, 8.375, 24.897], [2.68, 6.556, 20.76], [2.806, 1.768, 17.768], [2.544, 5.588, 17.188], [3.995, 2.603, 19.213], [9.584, 10.136, 19.407], [9.165, 1.37, 21.213], [8.107, 6.627, 22.888], [0.135, 6.627, 23.076], [5.708, 4.877, 24.895], [6.618, 1.35, 21.147], [9.225, 4.91, 21.264], [4.272, 4.877, 23.366], [5.707, 1.377, 24.897], [2.854, 3.123, 22.883], [2.899, 1.379, 24.846], [6.716, 8.422, 21.086], [8.104, 3.131, 22.886], [3.952, 8.301, 21.245], [5.387, 10.128, 23.078], [1.743, 0.491, 18.897], [1.427, 1.474, 21.148], [9.19, 6.464, 19.145], [6.377, 9.396, 15.702], [4.166, 10.219, 19.521], [0.14, 10.498, 15.189], [3.94, 6.778, 19.183], [2.579, 0.298, 16.376], [1.041, 7.994, 14.682], [8.347, 0.126, 12.854], [1.443, 8.659, 20.541], [10.29, 3.379, 15.09], [8.026, 3.822, 16.923], [9.008, 2.522, 16.235], [2.313, 3.102, 16.286], [5.463, 1.297, 19.68], [1.302, 9.403, 15.755], [1.213, 6.556, 19.299], [4.097, 6.327, 17.242], [8.617, 8.372, 14.346], [1.131, 4.382, 15.924], [7.971, 1.462, 15.437], [7.739, 8.256, 15.961], [2.856, 7.267, 14.025], [4.211, 6.644, 15.485], [9.975, 1.658, 17.442], [8.742, 8.704, 17.262], [7.11, 5.308, 18.105], [7.259, 6.618, 16.301]]}, "structure_after_r2SCAN": {"cell_angstrom": [10.5, 10.5, 30.0], "elements": "O O O Si O O Si Si O O O O O O Si O O Si Si O O O Si O O Si Si Si Si O O O Si Si O O O O O O O O O Si O Si O O O O O O Si Si Si O Si O Si O Si O O Si O Si Si O O O O O O O Hf O O O Hf O O O Hf O O O O Hf Hf Hf O Hf Hf Hf O Hf Hf O Hf O Hf Hf O O O Hf Hf O O O O O Hf O O O Hf O O O Hf Hf O Hf O Hf Hf O O O O O O O O O Hf O O O O O O O O O O O O O O O O O O O O Mo O Mo Mo O Mo O Mo O Mo Sc O O O Sc O", "tags": "00101011101100111000011000001111010101111000110011001100011111110000110021212221121112122211212111211121221221111212221222212111111222112222121211111111111111111111111111111", "positions_angstrom": [[1.993, 1.491, 8.696], [4.124, 2.274, 7.299], [1.891, 9.447, 11.996], [9.264, 4.665, 5.775], [8.607, 8.765, 9.725], [5.684, 2.677, 5.268], [4.779, 10.037, 9.336], [3.746, 4.03, 10.996], [8.818, 2.581, 12.024], [8.797, 4.752, 7.329], [7.369, 8.333, 12.016], [0.968, 5.774, 9.558], [2.145, 7.383, 7.759], [10.11, 0.345, 8.452], [6.432, 5.344, 10.366], [9.925, 8.806, 12.148], [3.489, 3.622, 9.472], [0.971, 0.713, 7.689], [4.201, 2.12, 5.693], [4.209, 0.537, 5.331], [8.827, 8.846, 5.784], [4.034, 2.703, 11.865], [8.714, 10.253, 9.039], [0.707, 1.694, 6.406], [6.186, 9.282, 5.764], [2.077, 8.446, 6.526], [9.853, 7.606, 6.094], [4.667, 9.713, 6.152], [4.858, 1.369, 11.489], [3.904, 7.916, 12.529], [7.623, 4.876, 11.365], [6.579, 4.554, 8.953], [0.854, 7.152, 8.724], [8.908, 3.91, 11.125], [7.365, 2.613, 7.398], [4.995, 5.055, 11.03], [4.688, 10.034, 7.741], [3.637, 9.188, 10.111], [1.168, 6.886, 11.991], [0.768, 8.323, 9.856], [4.281, 0.081, 12.278], [10.065, 7.369, 7.721], [2.804, 2.816, 5.12], [7.881, 3.848, 8.316], [4.729, 1.07, 9.888], [7.94, 1.263, 11.724], [1.689, 9.894, 7.131], [1.978, 3.761, 7.397], [10.257, 4.666, 11.563], [6.637, 6.887, 9.978], [3.549, 8.567, 5.851], [7.71, 10.076, 7.788], [3.5, 9.241, 11.751], [1.075, 5.485, 11.162], [2.926, 2.761, 8.266], [8.186, 3.61, 5.102], [1.425, 3.113, 6.012], [6.148, 9.428, 9.92], [8.533, 9.079, 12.858], [8.259, 0.769, 10.212], [7.193, 8.321, 10.406], [3.087, 9.246, 14.983], [6.39, 1.664, 11.854], [0.793, 8.398, 11.471], [9.304, 6.249, 5.358], [7.235, 2.443, 5.776], [7.643, 9.903, 6.177], [7.726, 0.898, 5.486], [8.874, 3.482, 9.551], [2.412, 4.706, 11.584], [0.268, 4.088, 5.441], [0.856, 7.983, 5.543], [7.884, 5.105, 24.892], [-0.019, 5.162, 17.303], [1.34, 3.352, 24.516], [6.354, 2.717, 19.078], [7.882, 1.606, 24.887], [-0.132, 10.354, 23.13], [9.255, 8.603, 23.417], [3.859, 1.678, 21.312], [0.739, 8.899, 17.425], [-0.134, 3.355, 23.128], [10.246, 8.434, 19.209], [4.409, 8.568, 17.552], [6.774, 5.082, 20.129], [2.591, 10.36, 22.932], [6.478, 7.354, 19.031], [1.34, 10.353, 24.518], [1.341, 6.852, 24.511], [6.591, 6.853, 24.519], [4.545, 1.23, 17.481], [-0.127, 5.073, 19.577], [4.007, 8.605, 23.414], [5.04, 8.658, 19.697], [2.635, 8.605, 24.884], [2.332, 10.487, 20.816], [7.625, 6.904, 20.779], [6.341, 10.437, 19.3], [6.587, 3.353, 24.516], [9.096, 3.405, 19.451], [7.639, 3.395, 20.805], [4.347, 10.089, 16.347], [0.192, 1.604, 24.944], [1.197, 5.023, 21.076], [2.635, 5.103, 24.882], [9.254, 1.603, 23.416], [-0.203, 1.692, 19.613], [5.443, 8.607, 24.944], [5.116, 3.352, 23.126], [3.676, 5.103, 21.273], [1.68, 5.617, 14.731], [9.009, 8.485, 21.112], [7.783, 10.28, 20.808], [2.593, 6.855, 22.928], [5.15, 5.261, 17.538], [5.119, 6.855, 23.129], [4.002, 1.603, 23.416], [0.194, 5.106, 24.942], [1.221, 3.339, 19.103], [7.842, 10.354, 22.933], [6.59, 10.354, 24.516], [9.252, 5.104, 23.417], [7.885, 8.603, 24.89], [2.499, 3.418, 20.838], [0.194, 8.601, 24.942], [2.442, 6.779, 20.803], [2.606, 1.925, 17.817], [2.44, 5.706, 17.258], [3.771, 2.801, 19.256], [9.349, 10.355, 19.451], [8.92, 1.599, 21.246], [7.841, 6.854, 22.934], [-0.131, 6.853, 23.122], [5.442, 5.103, 24.941], [6.375, 1.552, 21.22], [8.988, 5.142, 21.303], [4.006, 5.103, 23.412], [5.441, 1.603, 24.942], [2.588, 3.349, 22.929], [2.633, 1.605, 24.892], [6.471, 8.641, 21.174], [7.838, 3.357, 22.932], [3.693, 8.534, 21.291], [5.121, 10.354, 23.123], [1.513, 0.69, 18.951], [1.184, 1.69, 21.188], [8.941, 6.642, 19.132], [6.255, 9.624, 15.716], [3.937, 10.444, 19.576], [-0.011, 10.619, 15.208], [3.731, 7.009, 19.243], [2.406, 0.449, 16.431], [0.944, 8.143, 14.711], [8.272, 0.161, 12.846], [1.188, 8.882, 20.576], [10.178, 3.637, 15.118], [7.898, 4.076, 16.945], [8.888, 2.797, 16.239], [2.143, 3.248, 16.326], [5.228, 1.524, 19.747], [1.17, 9.558, 15.788], [0.977, 6.781, 19.345], [3.964, 6.529, 17.333], [8.538, 8.474, 14.364], [1.04, 4.604, 15.998], [7.87, 1.763, 15.383], [7.62, 8.49, 15.966], [2.781, 7.432, 14.098], [4.086, 6.859, 15.58], [9.807, 1.889, 17.456], [8.611, 8.925, 17.284], [7.065, 5.615, 18.138], [7.111, 6.872, 16.319]]}, "run_times": ["melt and quench of 2 cells with the learned potential PET-MAD, 64 runs (173 atoms): 3,276 to 6,754 s each on 4 vCPUs (AMD EPYC).", "r²SCAN relaxation, 128 runs (173 atoms): 110 to 1,056 s each on 16 vCPUs (AMD EPYC, Intel Xeon).", "HSE06 single point, 4 runs (173 atoms): 512 to 878 s each on 16 vCPUs (AMD EPYC, Intel Xeon)."]}